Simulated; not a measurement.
{"title": "H₃PO₄ adding across the Si–N back bond of (*N)₂Si(OH)₂, on β-Si₃N₄(0001) with 6.0 NH₂ and 6.0 NH per nm² (after 1 H₂O)", "sort": "addition across a back bond", "process": "chemical etching, by neutral molecules or atoms in a vacuum, with no ions, light or solvent", "equation": "(*N)₂Si(OH)₂ + H₃PO₄(g) → (*N)Si(OH)₂(OPO(OH)₂)···*NH", "notation": "A star marks an atom that is bound to the rest of the solid, a dot a dangling bond, and (g) one molecule or atom in the gas.", "surface": "β-Si₃N₄(0001) with 6.0 NH₂ and 6.0 NH per nm². On the reacting Si atom, OH took the place of NH₂. The surface had already been through (*N)₂(*NH)Si(OH) + H₂O(g) → (*N)₂Si(OH)₂···*NH₂. Each earlier step gave the lowest such product that a search found, whatever its barrier. The reacting atom also has a dative bond to *NH₂, which the step's equation leaves out.", "molecules": ["H₃PO₄, phosphoric acid"], "series": [{"series": "A molecule breaks one of a surface atom's bonds (the proton's relay: none; the surface: β-Si₃N₄(0001) with 6.0 NH₂ and 6.0 NH per nm²; the site: 1; the bond: to *N (a back bond); the atom's end groups: (OH)₂; the atom's bonds to the solid: 2; the earlier steps: 1 × H₂O)", "what_changes": "the etchant", "here": "H₃PO₄"}, {"series": "A molecule breaks one of a surface atom's bonds (the etchant: H₃PO₄; the proton's relay: none; the atom's end groups: (OH)₂; the atom's bonds to the solid: 2; the earlier steps: 1 × H₂O; the kind of bond: one to the solid)", "what_changes": "the surface and its site", "here": "β-Si₃N₄(0001) with 6.0 NH₂ and 6.0 NH per nm²; site 1; (*N)₂Si(OH)₂; bond to *N (a back bond)"}, {"series": "A molecule breaks one of a surface atom's bonds (the etchant: H₃PO₄; the proton's relay: none; the surface: β-Si₃N₄(0001) with 6.0 NH₂ and 6.0 NH per nm²; the site: 1; the atom's end groups at first: (OH); the kind of bond: one to the solid; the earlier steps' gas: H₂O)", "what_changes": "the number of earlier steps on that atom, and where an atom has unlike bonds the one that breaks", "here": "1, (*N)₂Si(OH)₂, bond to *N (a back bond)"}], "method": {"slab": "The slab was cut from the bulk crystal, with five atomic planes. Its lowest layers are held at the bulk's places, and their cut bonds are capped with H. Its top was annealed with the learned potential PET-MAD-S 1.6, and r²SCAN+rVV10 then chose among several forms. For this record DFT relaxed all but the 60 held atoms of the slab's 161 (Si₄₅N₆₈H₄₆O₂), in a periodic cell of 13.16 by 13.16 Å at 120° (1.50 nm²) that is 27.5 Å high.", "dft": "Plane-wave PAW DFT, with a cutoff of 540 eV (around which the plane waves fade out), the Γ point alone, Gaussian smearing of 0.01 eV and a dipole correction. Each gas is one molecule in a box, at the same cutoff. Structures were converged on r²SCAN+rVV10's own forces, to 0.03 eV/Å unless a doubt says otherwise, by our optimiser, in which a learned potential only chooses the next point. Each energy is then a single point with a search for lower electronic states, magnetic ones included. The values in HSE06-D3(BJ), rev-vdW-DF2, RPBE and ωB97M-V are such single points on r²SCAN+rVV10's structures, and not those methods' own minima or saddles. RPBE has no dispersion term, so can put a state that dispersion binds, as it does a large adsorbed molecule, far too high.", "search": "Paths were searched with the potential PET-MAD (PET-MAD-S 1.6, learned from r²SCAN without spin), with D3(BJ) added. From 2 choices of reacting atoms it relaxed 199 poses with the bonds half made, tried to climb from 11 of them to saddles, and drove the bonds from 42 other starts, and found 4 paths, repeats included. 5 of the lowest paths were then tried in DFT. The record gives one that runs downhill from the gas if there is one, and otherwise the lowest, preferring those without side reactions. Each saddle has a negative curvature in DFT, and was followed down on both sides. A lower path, or another reaction altogether, may exist. Any barrier between the gas and the path's start wasn't searched for in DFT. Beside those counts, a second search from 28 new starts, with another learned potential, offered DFT two further paths. The path that is given came from it. The lowest product was also sought by a second search, from new starts. Adsorbed forms were then sought again, by 114 relaxations on PET-MAD, this time also keeping those in which a proton passes to a base. DFT relaxed 2 of the new forms, which gave the adsorbed complex.", "zero_point_terms": "They are harmonic, from the vibrations of 20 atoms at and around the reacting bonds, with all the others held.", "warnings": "The optimiser's points go through the program's interface for dynamics, which can warn of a trajectory's energy whenever the search jumps to an unrelated structure. A real change of electronic state at a given structure shows against its single point, and is then listed as a doubt."}, "known_errors": ["Where 17 saddles from the same search were set against experiments, mostly for small molecules on silicon and metals, r²SCAN+rVV10's energy from the gas was off by 0.38 eV on average (70% of their mean size), and too low in 16. Against seven measured activation energies of eliminations from silanes, halodisilanes and germanes in the gas, r²SCAN+rVV10 with zero-point terms was off by 0.18 eV on average (8%), and missed our mark on the changes between like reactions (0.28 eV off, or about 100% of their mean size). On those molecules ωB97M-V (7%) and CCSD(T) (5%) met our marks. The highest step of one atom's removal didn't predict the measured activation energies of eight whole etches of Si and SiO₂, and missed our mark. Three of those, all by halogens or their atoms, had a stage for which no path to a stable product was found, and the other five were off by 0.8 eV on average (about 80%).", "In a random 44 steps with a whole barrier, a harder search from another seed moved that by a mean 0.04 eV (3%), and lowered no highest saddle by over 0.05 eV, but in two it found only a barrier 0.3 or 0.5 eV (5 or 48%) higher. Of eight with a partial or stray path, it lowered one by 1.05 eV (75% of those barriers' mean). Of 11 with no barrier, it gave a saddle in one. ", "Energies are electronic ones, extrapolated to no smearing, with no zero-point, thermal or entropy terms and no spin–orbit coupling. They hold for this slab and coverage, and the slab's size wasn't varied for this case.", "A lower adsorbed form may still lie nearby. ", "A surface that earlier steps prepared may not be in its lowest form. "], "doubts": ["The crystal's own narrow channels run straight through the slab, to its held back.", "Some of these results are doubtful; see the notes after them."], "reacting_bonds": {"mechanism_searched": "The reacting Si atom gains OPO(OH)₂, and its N gains H. The learned potential found no product in which those two stay apart, so they may keep a dative bond (···).", "site_and_mechanism": "directly", "bonds_to_form": ["Si85–O163", "N94–H167"], "bonds_to_break": ["O164–H167"], "bonds_free_to_break_or_stay": ["Si85–N94"]}, "outcome": "Two saddles were found on the path.", "values": [{"quantity": "barrier", "definition": "The energy of saddle 1 less that of the adsorbed complex. It's the path's largest rise from a minimum to a later saddle. The path itself starts 0.72 eV above the latter, and no barrier between those two was calculated. Each method takes its own largest such value, among the sound states that it calculated, so in RPBE it's from the adsorbed complex to saddle 2.", "eV": {"r²SCAN+rVV10": 0.87, "HSE06-D3(BJ)": 0.93, "rev-vdW-DF2": 0.86, "RPBE": 0.97, "ωB97M-V": 0.9}, "agreement": "The slab's 4 methods with dispersion span 0.07 eV, or 8% of r²SCAN+rVV10's value.", "zero_point_term_to_add_eV": {"r²SCAN+rVV10": -0.12}}, {"quantity": "saddle's energy from the gas", "definition": "The energy of saddle 1 less that of the reactants apart. It's negative where the saddle lies below the gas's level. Each method takes its own largest such value, among the sound states that it calculated, so in RPBE it's from the reactants apart to saddle 2.", "eV": {"r²SCAN+rVV10": -0.67, "HSE06-D3(BJ)": -0.62, "rev-vdW-DF2": -0.55, "RPBE": 0.33, "ωB97M-V": -0.57}, "agreement": "The slab's 4 methods with dispersion agree on the sign, and span 0.12 eV, or 18% of r²SCAN+rVV10's value. RPBE, without dispersion, has the opposite sign to r²SCAN+rVV10.", "zero_point_term_to_add_eV": {"r²SCAN+rVV10": -0.07}}, {"quantity": "reverse barrier", "definition": "The energy of saddle 1 less that of intermediate 1. It's the largest such rise on the way back from the path's end.", "eV": {"r²SCAN+rVV10": 0.39, "HSE06-D3(BJ)": 0.4, "rev-vdW-DF2": 0.36, "RPBE": 0.4, "ωB97M-V": 0.48}, "agreement": "The slab's 4 methods with dispersion span 0.12 eV, or 31% of r²SCAN+rVV10's value.", "zero_point_term_to_add_eV": {"r²SCAN+rVV10": -0.12}}, {"quantity": "largest rise", "definition": "Each method's own largest rise from one state to a later one, between the reactants and the products, among the states that it calculated. In r²SCAN+rVV10 it's from the adsorbed complex to saddle 1.", "eV": {"r²SCAN+rVV10": 0.87, "HSE06-D3(BJ)": 0.93, "rev-vdW-DF2": 0.86, "RPBE": 1.03, "ωB97M-V": 0.9}, "agreement": "The slab's 4 methods with dispersion span 0.07 eV, or 8% of r²SCAN+rVV10's value.", "zero_point_term_to_add_eV": {"r²SCAN+rVV10": -0.12}}, {"quantity": "adsorption energy", "definition": "The energy of the adsorbed complex less that of the reactants apart. It's negative where the gas binds, and includes a proton's move to a base. Only places near the reacting sites were searched.", "eV": {"r²SCAN+rVV10": -1.55, "HSE06-D3(BJ)": -1.55, "rev-vdW-DF2": -1.41, "RPBE": -0.63, "ωB97M-V": -1.46}, "agreement": "The slab's 4 methods with dispersion agree on the sign, and span 0.14 eV, or 9% of r²SCAN+rVV10's value. RPBE, without dispersion, has the same sign as r²SCAN+rVV10.", "zero_point_term_to_add_eV": {"r²SCAN+rVV10": 0.05}}, {"quantity": "reaction energy", "definition": "The energy of the path's end less that of the reactants apart. It's negative where the step releases energy. The product is the minimum in which this path ends, and may not be the lowest.", "eV": {"r²SCAN+rVV10": -0.76, "HSE06-D3(BJ)": -0.76, "rev-vdW-DF2": -0.61, "RPBE": 0.4, "ωB97M-V": -0.74}, "agreement": "The slab's 4 methods with dispersion agree on the sign, and span 0.15 eV, or 20% of r²SCAN+rVV10's value. RPBE, without dispersion, has the opposite sign to r²SCAN+rVV10.", "zero_point_term_to_add_eV": {"r²SCAN+rVV10": 0.07}}, {"quantity": "reaction energy to the lowest product found"}], "rate_constants": {"about": "log₁₀ of rates in s⁻¹ over one saddle at one site, by harmonic transition-state theory. Each takes its method's energies, and r²SCAN+rVV10's quantum vibrations of the atoms that the zero-point terms cover, with those under 50 cm⁻¹ raised to that. The spread is that of the methods with dispersion. It isn't the whole error, since tunnelling, other paths, anharmonic motion and the other atoms' entropy are left out. None is given where a barrier is too low for the theory, or from a molecule that the method binds by under 3kT. They haven't been checked against measurements, and aren't rates of growth or etching.", "tables": [{"of": "From the gas over saddle 1. It's for a free site and an ideal gas at 1 Torr, and holds while adsorbed molecules mostly desorb again. None is given where they would mostly fill the site.", "rates": [{"celsius": 600, "log10_per_second": {"r²SCAN+rVV10": null, "HSE06-D3(BJ)": null, "rev-vdW-DF2": 4.4, "RPBE": -0.6, "ωB97M-V": 4.4}}]}, {"of": "From the adsorbed complex over saddle 1.", "rates": [{"celsius": 25, "log10_per_second": {"r²SCAN+rVV10": 0.2, "HSE06-D3(BJ)": -0.8, "rev-vdW-DF2": 0.4, "RPBE": -1.1, "ωB97M-V": -0.2}, "spread_in_decades": 1.2}, {"celsius": 250, "log10_per_second": {"r²SCAN+rVV10": 6.0, "HSE06-D3(BJ)": 5.4, "rev-vdW-DF2": 6.1, "RPBE": 5.3, "ωB97M-V": 5.7}, "spread_in_decades": 0.7}, {"celsius": 600, "log10_per_second": {"r²SCAN+rVV10": 9.2, "HSE06-D3(BJ)": 8.8, "rev-vdW-DF2": 9.2, "RPBE": 8.7, "ωB97M-V": 9.0}, "spread_in_decades": 0.4}]}, {"of": "Backwards from intermediate 1 over saddle 1.", "rates": [{"celsius": 25, "log10_per_second": {"r²SCAN+rVV10": 8.0, "HSE06-D3(BJ)": 7.7, "rev-vdW-DF2": 8.6, "RPBE": 7.8, "ωB97M-V": 6.4}, "spread_in_decades": 2.2}, {"celsius": 250, "log10_per_second": {"r²SCAN+rVV10": 10.1, "HSE06-D3(BJ)": 9.9, "rev-vdW-DF2": 10.4, "RPBE": 10.0, "ωB97M-V": 9.2}, "spread_in_decades": 1.2}, {"celsius": 600, "log10_per_second": {"r²SCAN+rVV10": 11.2, "HSE06-D3(BJ)": 11.1, "rev-vdW-DF2": 11.4, "RPBE": 11.2, "ωB97M-V": 10.7}, "spread_in_decades": 0.7}]}]}, "notes": ["In the adsorbed complex a proton is already shared or has passed to a base, and no other bond has changed. That is the lowest state found before the highest saddle.", "Where two minima follow each other on the path, the saddle between them wasn't located. They can differ in conformation or in bonding."], "states": {"about": "All of these are r²SCAN+rVV10's, unless a key names another method. An atom's number is its place in the cell, and a bonded neighbour is any atom within about 1.3 times the sum of the covalent radii, which at a saddle can be a mere contact. Energies count from the surface before the step, with any arriving gas far away. An imaginary wavenumber is from DFT's curvature along a direction that the optimiser's model gave, so its size is a lower limit. Stiff vibrations are the harmonic ones above 1300 cm⁻¹, of the atoms around the reacting bonds alone. A slab's gap and edges are those of the whole thin slab at its k-points, surface states and underside included, so they aren't the material's own. Where a molecule has no bound empty level, its LUMO is a state of its box. The dipole is the whole cell's, and is positive where its positive end is on top.", "in_order": [{"state": "the surface before the step", "is": "a minimum", "lengths_Å": {"Si85–N94": 1.83}, "stiff_vibrations_per_cm": [1654, 3201, 3217, 3476, 3839], "bonded_neighbours_Å": {"Si85": "O157 1.73, O159 1.75, N79 1.80, N94 1.83, N99 1.89", "N94": "Si91 1.71, Si88 1.73, Si85 1.83"}, "bader_charges_e": {"Si85": 3.25, "N94": -2.37}, "gap_eV": {"r²SCAN+rVV10": 3.84, "HSE06-D3(BJ)": 4.34}, "band_edges_from_the_vacuum_eV": {"r²SCAN+rVV10": {"highest_filled": -4.41, "lowest_empty": -0.57}, "HSE06-D3(BJ)": {"highest_filled": -5.0, "lowest_empty": -0.67}}, "dipole_e_Å": 0.61}, {"state": "the arriving gas", "is": "a molecule of PH₃O₄", "lengths_Å": {"O164–H167": 0.96}, "stiff_vibrations_per_cm": [1324, 3823, 3823, 3826], "bonded_neighbours_Å": {"O163": "P162 1.46", "O164": "H167 0.96, P162 1.58", "H167": "O164 0.96"}, "bader_charges_e": {"O163": -1.54, "O164": -1.39, "H167": 0.62}, "homo_lumo_gap_eV": {"r²SCAN+rVV10": 6.88, "HSE06-D3(BJ)": 7.55}}, {"state": "the adsorbed complex", "is": "a minimum off the path, the lowest that was found before the step's heavy atoms react, which may lie at another site", "energy_eV": -1.55, "lengths_Å": {"O164–H167": 1.6, "H167–O159": 1.01, "O163–H158": 1.77}, "bonded_neighbours_Å": {"H158": "O157 0.98", "O159": "H167 1.01, H161 1.02, Si85 1.96", "O163": "P162 1.49", "O164": "P162 1.50", "H167": "O159 1.01"}, "bader_charges_e": {"H158": 0.63, "O159": -1.36, "O163": -1.56, "O164": -1.55, "H167": 0.64, "sum over the atoms from the gas": -0.2}, "gap_eV": {"r²SCAN+rVV10": 4.14, "HSE06-D3(BJ)": 4.68}, "dipole_e_Å": 0.18, "other_bonds_since_the_reactants": "O159–H167 formed"}, {"state": "the path's start", "is": "a minimum", "energy_eV": -0.82, "lengths_Å": {"Si85–O163": 3.54, "N94–H167": 1.84, "O164–H167": 1.01, "Si85–N94": 1.88}}, {"state": "saddle 1", "is": "a saddle", "energy_eV": -0.67, "lengths_Å": {"Si85–O163": 3.37, "N94–H167": 1.46, "O164–H167": 1.14, "Si85–N94": 1.95}, "angles_deg": {"N94–Si85–O163": 89, "O164–H167–N94": 174, "Si85–N94–H167": 94}, "imaginary_wavenumber_per_cm": 449, "bonded_neighbours_Å": {"Si85": "O157 1.71, O159 1.72, N79 1.78, N99 1.87, N94 1.95", "N94": "Si91 1.77, Si88 1.79, Si85 1.95", "O163": "P162 1.47", "O164": "H167 1.14, P162 1.54", "H167": "O164 1.14"}, "bader_charges_e": {"Si85": 3.24, "N94": -2.26, "O163": -1.55, "O164": -1.5, "H167": 0.59, "sum over the atoms from the gas": -0.17}, "gap_eV": {"r²SCAN+rVV10": 4.01, "HSE06-D3(BJ)": 4.53}, "dipole_e_Å": 0.32}, {"state": "intermediate 1", "is": "a minimum", "energy_eV": -1.06, "lengths_Å": {"Si85–O163": 3.18, "N94–H167": 1.05, "O164–H167": 1.91, "Si85–N94": 2.14}, "stiff_vibrations_per_cm": [1641, 3045, 3093, 3128, 3616, 3756, 3814, 3826], "bonded_neighbours_Å": {"Si85": "O157 1.68, O159 1.69, N79 1.76, N99 1.84, N94 2.14", "N94": "H167 1.05, Si91 1.79, Si88 1.81, Si85 2.14", "O163": "P162 1.48", "O164": "P162 1.50", "H167": "N94 1.05"}, "bader_charges_e": {"Si85": 3.24, "N94": -2.03, "O163": -1.57, "O164": -1.56, "H167": 0.45, "sum over the atoms from the gas": -0.43}, "gap_eV": {"r²SCAN+rVV10": 4.29, "HSE06-D3(BJ)": 4.84}, "dipole_e_Å": -0.08}, {"state": "intermediate 2", "is": "a minimum", "energy_eV": -0.77, "lengths_Å": {"Si85–O163": 3.28, "N94–H167": 1.04, "O164–H167": 4.62, "Si85–N94": 2.08}}, {"state": "saddle 2", "is": "a saddle", "energy_eV": -0.68, "lengths_Å": {"Si85–O163": 2.43, "N94–H167": 1.04, "O164–H167": 4.62, "Si85–N94": 2.1}, "angles_deg": {"N94–Si85–O163": 89, "O164–H167–N94": 3, "Si85–N94–H167": 91}, "imaginary_wavenumber_per_cm": 70, "stiff_vibrations_per_cm": [1645, 3027, 3115, 3179, 3587, 3763, 3821, 3825], "bonded_neighbours_Å": {"Si85": "O157 1.68, O159 1.69, N79 1.84, N99 1.86, N94 2.10", "N94": "H167 1.04, Si91 1.80, Si88 1.81, Si85 2.10", "O163": "P162 1.49", "O164": "P162 1.49", "H167": "N94 1.04"}, "bader_charges_e": {"Si85": 3.24, "N94": -2.04, "O163": -1.57, "O164": -1.56, "H167": 0.42, "sum over the atoms from the gas": -0.45}, "gap_eV": {"r²SCAN+rVV10": 4.23, "HSE06-D3(BJ)": 4.76}, "dipole_e_Å": -0.05}, {"state": "the path's end", "is": "a minimum", "energy_eV": -0.76, "lengths_Å": {"Si85–O163": 1.91, "N94–H167": 1.04, "O164–H167": 4.64, "Si85–N94": 2.07}, "stiff_vibrations_per_cm": [1643, 3055, 3146, 3273, 3490, 3794, 3823, 3825], "bonded_neighbours_Å": {"Si85": "O159 1.70, O157 1.71, O163 1.91, N99 1.89, N79 1.94, N94 2.07", "N94": "H167 1.04, Si91 1.80, Si88 1.82, Si85 2.07", "O163": "P162 1.51, Si85 1.91", "O164": "P162 1.48", "H167": "N94 1.04"}, "bader_charges_e": {"Si85": 3.26, "N94": -2.04, "O163": -1.61, "O164": -1.55, "H167": 0.42, "sum over the atoms from the gas": -0.45}, "gap_eV": {"r²SCAN+rVV10": 3.99, "HSE06-D3(BJ)": 4.5}, "dipole_e_Å": 0.21}]}, "structures": {"about": "Positions in Å of the reacting groups and the atoms that hold them, with the vacuum along +z. The minima and saddles are r²SCAN+rVV10's. The slab is periodic in its plane, so two bonded atoms may be printed a cell apart."}, "notes_on_the_results": {"doubts": ["The path's start lies 0.72 eV above the adsorbed complex. No path up to it was converged, so a higher saddle may lie there."]}, "run_times": ["relaxations with the learned potential PET-MAD and D3(BJ), 2 runs (158 to 161 atoms): 83 to 597 s each on 8 vCPUs (AMD EPYC, Intel Xeon).", "r²SCAN+rVV10 relaxation, with the learned potential PET-MAD choosing the steps, 21 runs (158 to 169 atoms): 47 to 262 s each on 16 vCPUs (AMD EPYC, AMD EPYC 9755, Intel Xeon).", "r²SCAN+rVV10 single point, with a search for lower electronic states, 25 runs (158 to 169 atoms): 57 to 255 s each on 16 vCPUs (AMD EPYC, Intel Xeon, Intel Xeon 6975P-C, Intel Xeon Platinum 8488C).", "search for the lowest product with the learned potential PET-MAD and D3(BJ), 5 runs (161 to 169 atoms): 407 to 1,273 s each on 16 vCPUs (AMD EPYC, Intel Xeon).", "r²SCAN+rVV10 relaxation of a molecule in the DFT code, with the learned potential PET-MAD choosing the steps, 2 runs (3 to 8 atoms): 9 to 72 s each on 8 vCPUs (AMD EPYC, Intel Xeon).", "r²SCAN+rVV10 single point of a molecule in the DFT code, with a search for lower electronic states, 2 runs (3 to 8 atoms): 13 to 51 s each on 8 vCPUs (AMD EPYC, Intel Xeon).", "search for the step's paths with the learned potential PET-MAD and D3(BJ) (169 atoms): 31,726 s on 16 vCPUs (AMD EPYC).", "starts for a second search with the learned potential PET-MAD and D3(BJ) (169 atoms): 637 s on 8 vCPUs (Intel Xeon).", "searches for saddles and their ends with a learned potential, and not DFT (169 atoms): 237 s on one shared H100.", "single points on a second search's paths with the learned potential PET-MAD and D3(BJ) (169 atoms): 143 s on 4 vCPUs (AMD EPYC).", "r²SCAN+rVV10 search for saddles and their ends in the DFT code, with the learned potential PET-MAD choosing the steps (169 atoms): 1,358 s on 16 vCPUs (AMD EPYC).", "first guesses at the step's saddles with the learned potential PET-MAD and D3(BJ) (169 atoms): 619 s on 16 vCPUs (AMD EPYC).", "relaxations with a learned potential, and not DFT (169 atoms): 93 s on one shared H100.", "checks of the proposed structures with the learned potential PET-MAD and D3(BJ) (169 atoms): 40 s on 8 vCPUs (AMD EPYC).", "rev-vdW-DF2 single point, with a search for lower electronic states, 4 runs (161 to 169 atoms): 47 to 120 s each on 16 vCPUs (AMD EPYC, Intel Xeon).", "RPBE single point, with a search for lower electronic states, 4 runs (161 to 169 atoms): 32 to 58 s each on 16 vCPUs (AMD EPYC, AMD EPYC 9755, Intel Xeon).", "HSE06-D3(BJ) single point, with a search for lower electronic states, 4 runs (161 to 169 atoms): 16 to 24 s each on one H100.", "ωB97M-V single point, with a search for lower electronic states, 4 runs (161 to 169 atoms): 31 to 39 s each on one H100.", "rev-vdW-DF2 single point of a molecule in the DFT code, with a search for lower electronic states (8 atoms): 53 s on 8 vCPUs (Intel Xeon).", "RPBE single point of a molecule in the DFT code, with a search for lower electronic states (8 atoms): 24 s on 8 vCPUs (Intel Xeon).", "HSE06-D3(BJ) single point of a molecule in the DFT code, with a search for lower electronic states (8 atoms): 37 s on 8 vCPUs (Intel Xeon).", "ωB97M-V single point of a molecule in the DFT code, with a search for lower electronic states (8 atoms): 169 s on 8 vCPUs (Intel Xeon).", "rev-vdW-DF2 single points on 4 structures in the DFT code, with a search for lower electronic states (169 atoms): 236 s on 16 vCPUs (Intel Xeon).", "RPBE single points on 4 structures in the DFT code, with a search for lower electronic states (169 atoms): 136 s on 16 vCPUs (AMD EPYC).", "HSE06-D3(BJ) single points on 4 structures in the DFT code, with a search for lower electronic states (169 atoms): 99 s on one H100.", "ωB97M-V single points on 4 structures in the DFT code, with a search for lower electronic states (169 atoms): 125 s on one H100.", "r²SCAN+rVV10 force constants by finite differences in the DFT code, 7 runs (161 to 169 atoms): 958 to 1,955 s each on 16 vCPUs (AMD EPYC, AMD EPYC 9755, Intel Xeon 6975P-C).", "r²SCAN+rVV10 force constants by finite differences in the DFT code (8 atoms): 431 s on 8 vCPUs (Intel Xeon).", "search for adsorbed complexes with the learned potential PET-MAD and D3(BJ) (169 atoms): 1,978 s on 16 vCPUs (AMD EPYC)."]}